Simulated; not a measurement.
{"formula": "Cu2GeSeS2", "space_group": "Imm2", "property": "optical response and colour of a metal", "method": {"name": "r²SCAN", "program": "dft", "known_error": "In our tests on 21 metals, its reflectance near 633 nm missed the measured one by 4 percentage points in the median, but by 19 to 28 in copper, TiN and AuAl₂, and in an earlier test by 38 in VN."}, "notes": ["The spectrum is that of independent particles, without local fields or spin–orbit coupling. The free electrons' damping isn't calculated, but taken as 0.1 eV. The transitions between bands are smeared by 0.1 eV, and their lifetimes, which would smooth peaks and dips, are left out.", "A reflectance is a flat surface's at normal incidence, and the colour is that of its mirror reflection in daylight. They and ε are means over polarisations. The film is free-standing and has that mean ε, and the sunlight is AM1.5G. The sphere is far smaller than the wavelength, and a value for a range is a mean over photon energy. The dip is the lowest clear local minimum from 390 to 750 nm, and its place is only rough.", "r²SCAN puts the filled d bands of Cu too high, so any transitions from them begin too low, in a true metal by some tenths of an eV.", "The remaining notes are on the crystal's structure and ground state.", "r²SCAN puts Cu's and Ag's filled d levels too high, so such a compound's gap is typically 0.6 to 1.1 eV too narrow, and can close."], "caution": "Some of these results are doubtful; see the notes after them.", "values": {"unscreened_plasma_energy_of_free_electrons_eV": null, "polarisation_of_plasmon_and_onset": "none, as they are those of the mean ε", "lowest_plasmon_eV": null, "interband_onset_eV": null, "reflectance_percent": {"450 nm": 30, "550 nm": 27, "633 nm": 31, "650 nm": 32}, "permittivity_at_633_nm": {"ε1": 8.5, "ε2": 6.6}, "dip_in_reflectance": {"wavelength_nm": 540, "reflectance_percent": 27}, "interband_ε2": {"0.5 eV": 3.9, "0.75 eV": 3.9, "1 eV": 5.0, "1.25 eV": 5.1, "1.5 eV": 5.2, "2 eV": 6.4, "3 eV": 4.8, "5 eV": 7.1}, "colour_CIELAB": {"L*": 60, "a*": 3, "b*": -2, "C*": 3}, "sunlight_absorbed_by_an_opaque_piece_percent": 69, "daylight_through_a_10_nm_film_percent": 54, "width_of_hyperbolic_range_eV": 0.0, "absorption_of_a_small_sphere_in_water_um2_per_um3": {"400 to 700 nm": 8.5, "700 to 1350 nm": 3.3}, "mean_interband_ε2_from_800_to_2500_nm": 4.6}, "structure": {"cell": {"a": 3.83, "b": 11.264, "c": 5.378}, "sites": [["Cu", "4d", 0, 0.323, 0], ["Ge", "2a", 0, 0, 0.057], ["Se", "2b", 0, 0.5, 0.2689], ["S", "4d", 0, 0.1684, 0.2734]], "relaxed_in": "r²SCAN", "starting_structure": "a calculated one, made by putting other elements into a structure from the Materials Project or the Crystallography Open Database and relaxing it with the learned potential PET-OMat"}, "ground_state": {"method": "r²SCAN", "program": "dft", "energy_above_hull_meV_per_atom": 2, "magnetic_order": "none"}, "notes_on_the_results": {"notes": ["In this method it is a semimetal, whose few free carriers depend on how the Fermi level is smeared. Their plasma energy comes out about 0.2 eV (0.3 along a, 0.1 along b and 0.2 along c), which is too rough to count as a value, and the plasmon gets none either.", "Up to 8 eV, the mean ε₂ of the transitions between bands has local peaks of 6.8 at 1.9 eV, 6.3 at 2.7 eV, 8.9 at 3.5 eV and 8.5 at 7.2 eV. It is already over 1 at 0.3 eV, the lowest energy that is looked at, so no onset is given.", "At 633 nm, depending on the polarisation, it reflects 31% along a, 32% along b and 30% along c, a contrast of 3 points by the unrounded values.", "Between 0.5 and 5 eV, a small sphere of it in water absorbs with its most prominent peak at 2.84 eV, where its cross-section for each volume is 12 μm² per μm³ and ε is 6.8 + 6.3i for the polarisation that absorbs most. By 5 eV that cross-section has risen further, to 35. The sphere's plasmon needs ε₁ near −3.5 and a small ε₂.", "From 7.20 eV to 7.93 eV, ε₁ is negative for one polarisation and positive for another, and that is the widest of several such stretches. But to count as hyperbolic it has to be larger in size than ε₂ in both, and no such range is 0.05 eV wide. Within that stretch it comes nearest at 7.44 eV, where ε is −0.77 + 7.8i along a, 1.9 + 7.4i along b and −1.6 + 7.4i along c."]}, "run_times": {"this_property": ["r²SCAN single point with independent-particle optics (6 atoms, 540 k-points, 35 empty bands): 29 min on 4 vCPUs (AMD EPYC)."]}}